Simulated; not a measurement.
{"material": "amorphous SiO₂/largely crystalline HfO₂ with an oxide layer of 75% Te and 25% La", "family": "dipole layers between amorphous silica and largely crystalline hafnia", "design": {"dopant": "Te", "codopant": "La", "share": 25}, "added_cations_1e14_per_cm2": {"La": 1.81, "Te": 5.44}, "method": "Learned potentials made this structure. NEP89 quenched the two films, and PET-MAD relaxed them, and then, with every mass set to 25 u, melted the middle of the stack at 5000 K, held it at 3200 K for 4.5 ps, cooled it to 1400 K in 9 ps and then to 100 K, and relaxed it. r²SCAN at 500 eV (PAW, Γ point, dipole correction) then relaxed it for up to 12 steps, towards 0.12 eV/Å. Atoms tagged 0 stayed where the potentials put them, and those tagged 2 moved as one body. The undoped stacks' and crystalline oxides' values were calculated beforehand in the DFT code, with the same PAW files. A threshold shift is the vacuum step of a blank, which is the same stack with a layer of HfO₂, less this stack's.", "check_against_measurements": "This method missed its check: for six elements, differences between mean shifts were 0.32 V off, where 0.25 was allowed and predicting no change gives 0.44. That supports a large change's direction, and not its size. The other quantities are unchecked. No measured shift was compared for Te.", "limits": "There is no silicon channel, gate metal or fixed charge, and the layer was put at the interface by hand. The potentials have no explicit long-range electrostatics. PET-MAD's energies favour large dipoles more than r²SCAN's do, so it probably exaggerates differences between layers. The slab's free faces can set its gap. The melt's height is fixed by an assumed volume for each oxide, which the added thickness mostly repeats.", "note": "This is one small glass. Its step scatters from glass to glass by 0.6 to 1.2 V, depending on the layer, so only the mean of many is a prediction. A state's shares are as the DFT code divides it among the atoms, and another division would give other shares.", "zero_of_the_shifts": "The blank only adds HfO₂ to HfO₂, which should shift nothing, yet its vacuum step lies 0.26 ± 0.05 V from that of the stack with no layer, for an unknown cause. So the zero of these shifts is unsure by about that much, and those from the blank were mostly more negative than the measured ones.", "threshold_shift_of_all_cells_V": {"mean": -0.716, "standard_error": 0.081, "cells": 128, "mean_from_the_stack_with_no_layer": -0.451}, "r2SCAN": {"vacuum_step_hafnia_less_silica_eV": -0.684, "slab_gap_eV": 2.731, "highest_filled_state_shares": {"O": 0.95, "Si": 0.0, "Hf": 0.05, "Te": 0.0, "La": 0.0}, "lowest_empty_state_shares": {"O": 0.43, "Si": 0.02, "Hf": 0.0, "Te": 0.53, "La": 0.02}, "threshold_shift_V": -0.418, "largest_force_left_eV_per_angstrom": 0.211, "dopants": {"La": {"effective_coordination_number": 6.9, "oxygen_bond_angstrom": 2.471, "share_of_its_oxygens_on_Si": 0.13, "share_of_its_oxygens_on_Hf": 0.73}, "Te": {"effective_coordination_number": 3.36, "oxygen_bond_angstrom": 1.935, "share_of_its_oxygens_on_Si": 0.57, "share_of_its_oxygens_on_Hf": 0.24}}, "Si_O_Si_bridges": 41, "oxygens_on_one_Si": 14, "O_O_bonds": 0}, "structure_from_the_learned_potentials": {"cell_angstrom": [10.5, 10.5, 30.0], "elements": "O Si O Si O O Si Si O Si O Si O O O O Si O O O O Si Si O O O Si O O O O O Si O O O O Si O O O O Si O O Si Si Si O O O Si O O Si O O O O O O Si Si O O O O O Si Si Si Si O O O O O Hf O Hf O Hf O O O O Hf O O O Hf O O O Hf Hf O O O O O Hf O O O Hf O O O O O Hf Hf Hf Hf Hf Hf O O Hf O O O O Hf Hf O Hf O O Hf O Hf O O O O Hf Hf Hf O O O O O O O O O Te O Te O O La O O La Te O Te O Te Te O O O", "tags": "11000111100000111010100001100110101010001001010000001100100111111111110012121112111122121221121111122122122212211212212221221212222211112212121111111111111111111111111", "positions_angstrom": [[9.605, 0.783, 12.198], [6.704, 3.607, 10.926], [5.775, 4.204, 5.597], [0.482, 7.724, 6.241], [7.397, 4.171, 7.607], [2.815, 3.676, 10.014], [5.401, 9.256, 10.93], [0.332, 0.783, 11.1], [8.49, 4.596, 14.192], [7.151, 4.893, 6.16], [1.87, 5.605, 8.476], [2.647, 4.184, 8.486], [4.549, 8.046, 6.498], [10.038, 4.964, 7.472], [7.132, 2.676, 9.693], [7.742, 7.561, 9.606], [6.412, 6.64, 9.864], [0.224, 9.252, 5.696], [5.487, 7.627, 10.811], [6.677, 8.81, 7.611], [5.43, 9.584, 12.505], [1.114, 0.074, 6.149], [10.056, 5.0, 5.841], [2.691, 8.866, 8.402], [0.391, 0.531, 7.517], [4.312, 3.022, 16.177], [3.714, 3.957, 11.323], [0.072, 7.45, 7.816], [1.223, 1.496, 5.368], [10.168, 5.937, 9.986], [7.442, 2.954, 18.763], [8.544, 4.627, 5.336], [2.532, 9.174, 9.977], [0.797, 4.043, 5.36], [3.716, 0.964, 13.224], [3.434, 2.932, 5.652], [6.632, 9.895, 10.051], [5.918, 7.465, 7.13], [4.088, 4.281, 7.751], [10.306, 6.548, 5.358], [5.785, 0.135, 14.821], [8.363, 1.619, 7.702], [0.286, 5.98, 8.496], [9.846, 3.883, 11.652], [2.669, 10.062, 6.202], [9.434, 5.942, 14.158], [9.507, 0.617, 8.324], [7.537, 9.067, 8.957], [5.611, 6.534, 8.422], [2.092, 7.518, 6.189], [8.942, 9.605, 8.429], [4.738, 3.371, 6.554], [8.153, 2.368, 15.141], [10.027, 1.239, 9.755], [7.131, 2.637, 8.092], [1.788, 3.089, 7.614], [9.502, 6.38, 12.583], [5.706, 2.26, 7.325], [6.842, 6.506, 6.192], [6.482, 7.96, 15.555], [3.956, 9.812, 10.424], [8.105, 3.875, 15.716], [4.658, 10.273, 13.755], [3.968, 5.574, 11.52], [5.15, 3.291, 11.168], [1.245, 10.0, 10.533], [2.371, 7.697, 10.707], [2.912, 5.974, 15.435], [2.482, 2.033, 13.167], [10.274, 5.421, 11.504], [1.808, 2.898, 5.976], [3.081, 8.616, 6.836], [7.836, 5.78, 18.811], [1.972, 9.007, 24.66], [9.045, 0.176, 20.969], [5.472, 9.005, 24.656], [5.482, 5.497, 20.931], [0.204, 6.844, 20.511], [8.06, 8.479, 17.659], [3.723, 2.607, 24.222], [1.897, 0.157, 20.968], [3.677, 1.652, 20.521], [1.094, 7.894, 14.517], [0.426, 5.252, 14.495], [3.725, 4.077, 22.831], [7.225, 4.076, 22.84], [7.214, 6.606, 20.575], [1.981, 6.564, 24.604], [5.72, 7.982, 20.4], [0.222, 4.08, 22.843], [7.222, 2.603, 24.226], [3.248, 2.818, 18.617], [5.402, 0.244, 21.018], [8.972, 6.563, 24.611], [3.769, 6.759, 20.43], [0.2, 1.562, 20.524], [0.245, 8.222, 18.971], [7.432, 2.98, 12.261], [0.267, 5.486, 19.036], [1.976, 3.755, 24.652], [7.227, 1.35, 22.64], [5.34, 9.629, 19.328], [3.731, 6.605, 22.645], [0.215, 1.354, 22.645], [9.121, 4.456, 16.868], [5.475, 5.194, 23.128], [0.22, 9.325, 22.846], [7.226, 6.603, 22.649], [3.569, 9.188, 14.454], [3.721, 9.325, 22.839], [8.971, 3.754, 24.66], [9.084, 4.102, 19.163], [1.86, 4.202, 19.381], [3.724, 7.856, 24.232], [1.93, 9.402, 19.302], [0.222, 7.858, 24.239], [8.973, 5.195, 23.136], [7.225, 0.077, 19.134], [5.474, 1.311, 24.592], [7.223, 7.855, 24.236], [3.722, 1.35, 22.64], [6.759, 4.669, 16.151], [7.225, 9.322, 22.841], [5.474, 6.561, 24.605], [9.072, 9.455, 19.263], [0.221, 2.607, 24.23], [5.386, 2.671, 20.312], [5.474, 10.439, 23.123], [0.225, 6.606, 22.654], [8.971, 9.006, 24.664], [1.971, 10.442, 23.128], [5.47, 3.753, 24.652], [7.597, 6.526, 16.911], [8.814, 7.947, 20.573], [8.965, 2.711, 20.744], [8.992, 5.381, 21.0], [1.971, 1.315, 24.596], [8.971, 10.442, 23.129], [7.2, 1.686, 20.429], [1.976, 5.196, 23.13], [1.977, 5.461, 21.018], [8.969, 1.312, 24.603], [0.254, 2.931, 18.973], [3.414, 5.52, 18.881], [3.625, 0.242, 19.076], [3.068, 3.459, 12.693], [3.704, 8.247, 18.91], [0.22, 0.205, 18.959], [1.836, 2.175, 14.631], [2.714, 6.756, 12.308], [1.481, 1.615, 11.934], [1.684, 9.53, 15.095], [6.812, 5.217, 10.564], [1.37, 5.52, 11.926], [5.408, 4.103, 18.225], [5.473, 9.706, 17.264], [2.126, 9.146, 16.873], [4.21, 7.589, 16.613], [2.686, 2.358, 16.651], [1.975, 2.753, 20.846], [6.99, 9.692, 16.137], [1.66, 4.042, 16.95], [1.212, 5.777, 16.145], [9.111, 2.638, 13.124], [8.943, 6.899, 15.31], [2.01, 7.939, 20.727], [5.734, 6.479, 17.678]]}, "structure_after_r2SCAN": {"cell_angstrom": [10.5, 10.5, 30.0], "elements": "O Si O Si O O Si Si O Si O Si O O O O Si O O O O Si Si O O O Si O O O O O Si O O O O Si O O O O Si O O Si Si Si O O O Si O O Si O O O O O O Si Si O O O O O Si Si Si Si O O O O O Hf O Hf O Hf O O O O Hf O O O Hf O O O Hf Hf O O O O O Hf O O O Hf O O O O O Hf Hf Hf Hf Hf Hf O O Hf O O O O Hf Hf O Hf O O Hf O Hf O O O O Hf Hf Hf O O O O O O O O O Te O Te O O La O O La Te O Te O Te Te O O O", "tags": "11000111100000111010100001100110101010001001010000001100100111111111110012121112111122121221121111122122122212211212212221221212222211112212121111111111111111111111111", "positions_angstrom": [[9.597, 0.744, 12.171], [6.65, 3.608, 10.918], [5.775, 4.204, 5.597], [0.482, 7.724, 6.241], [7.397, 4.171, 7.607], [2.799, 3.625, 9.986], [5.408, 9.278, 10.884], [0.306, 0.8, 11.056], [8.385, 4.533, 14.066], [7.151, 4.893, 6.16], [1.87, 5.605, 8.476], [2.647, 4.184, 8.486], [4.549, 8.046, 6.498], [10.038, 4.964, 7.472], [7.06, 2.675, 9.679], [7.739, 7.561, 9.596], [6.406, 6.644, 9.869], [0.224, 9.252, 5.696], [5.499, 7.654, 10.8], [6.677, 8.81, 7.611], [5.483, 9.663, 12.439], [1.114, 0.074, 6.149], [10.056, 5.0, 5.841], [2.691, 8.866, 8.402], [0.391, 0.531, 7.517], [4.175, 2.93, 16.021], [3.672, 4.038, 11.284], [0.072, 7.45, 7.816], [1.223, 1.496, 5.368], [10.12, 5.93, 9.944], [7.198, 2.957, 18.496], [8.544, 4.627, 5.336], [2.523, 9.193, 9.972], [0.797, 4.043, 5.36], [3.753, 1.134, 12.869], [3.434, 2.932, 5.652], [6.639, 9.923, 10.015], [5.918, 7.465, 7.13], [4.088, 4.281, 7.751], [10.306, 6.548, 5.358], [5.582, 0.349, 14.692], [8.363, 1.619, 7.702], [0.286, 5.98, 8.496], [9.836, 3.877, 11.59], [2.669, 10.062, 6.202], [9.263, 5.917, 14.021], [9.507, 0.617, 8.324], [7.537, 9.067, 8.957], [5.611, 6.534, 8.422], [2.092, 7.518, 6.189], [8.942, 9.605, 8.429], [4.738, 3.371, 6.554], [8.05, 2.291, 14.935], [9.995, 1.275, 9.732], [7.131, 2.637, 8.092], [1.788, 3.089, 7.614], [9.332, 6.348, 12.462], [5.706, 2.26, 7.325], [6.842, 6.506, 6.192], [6.264, 8.147, 15.263], [3.958, 9.824, 10.392], [7.996, 3.789, 15.566], [4.574, 10.432, 13.528], [3.862, 5.639, 11.333], [5.103, 3.332, 11.208], [1.244, 10.053, 10.488], [2.332, 7.762, 10.734], [2.6, 6.083, 15.332], [2.465, 2.113, 13.016], [10.234, 5.426, 11.461], [1.808, 2.898, 5.976], [3.081, 8.616, 6.836], [7.514, 5.79, 18.482], [1.718, 9.024, 24.385], [8.791, 0.193, 20.696], [5.219, 9.022, 24.381], [5.235, 5.522, 20.632], [-0.048, 6.849, 20.244], [7.769, 8.522, 17.433], [3.469, 2.625, 23.948], [1.651, 0.182, 20.715], [3.452, 1.674, 20.27], [1.073, 8.036, 13.454], [0.257, 5.288, 14.392], [3.472, 4.094, 22.557], [6.971, 4.093, 22.566], [6.98, 6.608, 20.299], [1.727, 6.581, 24.33], [5.465, 7.968, 20.029], [-0.032, 4.097, 22.569], [6.968, 2.62, 23.952], [3.061, 2.836, 18.425], [5.142, 0.245, 20.738], [8.718, 6.58, 24.337], [3.522, 6.784, 20.148], [-0.05, 1.581, 20.27], [0.008, 8.234, 18.721], [7.427, 2.924, 12.19], [0.041, 5.49, 18.768], [1.722, 3.773, 24.377], [6.973, 1.368, 22.366], [5.085, 9.658, 19.048], [3.477, 6.623, 22.371], [-0.039, 1.371, 22.371], [9.09, 4.192, 16.689], [5.221, 5.212, 22.854], [-0.034, 9.343, 22.572], [6.972, 6.621, 22.375], [3.39, 9.398, 14.115], [3.467, 9.342, 22.565], [8.717, 3.772, 24.385], [8.848, 4.098, 18.864], [1.636, 4.197, 19.17], [3.47, 7.874, 23.958], [1.665, 9.428, 19.112], [-0.032, 7.876, 23.965], [8.719, 5.213, 22.861], [6.972, 0.101, 18.867], [5.22, 1.329, 24.317], [6.969, 7.873, 23.962], [3.468, 1.368, 22.366], [6.695, 4.649, 15.987], [6.971, 9.34, 22.567], [5.22, 6.578, 24.331], [8.823, 9.473, 19.002], [-0.033, 2.625, 23.955], [5.161, 2.691, 20.092], [5.22, 10.456, 22.848], [-0.029, 6.623, 22.38], [8.717, 9.024, 24.389], [1.717, 10.46, 22.854], [5.216, 3.771, 24.378], [7.235, 6.658, 16.618], [8.55, 7.962, 20.286], [8.72, 2.731, 20.472], [8.737, 5.41, 20.7], [1.717, 1.333, 24.322], [8.717, 10.46, 22.855], [6.962, 1.706, 20.168], [1.722, 5.213, 22.855], [1.711, 5.494, 20.757], [8.715, 1.33, 24.328], [0.039, 2.938, 18.749], [3.161, 5.531, 18.653], [3.354, 0.266, 18.796], [2.965, 3.597, 12.662], [3.4, 8.289, 18.573], [-0.024, 0.218, 18.7], [1.852, 2.012, 14.498], [2.66, 6.81, 12.314], [1.417, 1.705, 11.841], [1.397, 9.575, 14.425], [6.793, 5.217, 10.562], [1.298, 5.618, 11.905], [5.205, 4.173, 17.989], [5.222, 9.812, 17.009], [1.624, 8.999, 16.164], [3.885, 7.805, 16.254], [2.567, 2.265, 16.513], [1.742, 2.765, 20.627], [6.755, 9.854, 15.922], [1.53, 3.967, 16.733], [0.97, 5.686, 16.093], [9.099, 2.634, 13.043], [8.741, 6.881, 15.155], [1.772, 7.966, 20.486], [5.363, 6.503, 17.216]]}, "run_times": ["melt and quench of 2 cells with the learned potential PET-MAD, 64 runs (167 atoms): 2,096 to 5,328 s each on 4 vCPUs (AMD EPYC, Intel Xeon).", "r²SCAN relaxation, 128 runs (167 atoms): 142 to 1,165 s each on 16 vCPUs (AMD EPYC, Intel Xeon).", "HSE06 single point, 4 runs (167 atoms): 651 to 1,505 s each on 16 vCPUs (AMD EPYC, Intel Xeon)."]}